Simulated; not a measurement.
{"formula": "CdP2", "space_group": "Pna2_1", "property": "surface energy and band edges", "of": {"face": "(1 1 0)", "termination": "Cd, with CdP2 at 1.03 Å beneath it as cut"}, "method": {"name": "r²SCAN on a slab, with HSE06 for the band edges that are marked so", "program": "dft", "known_error": "In our tests on ten faces, ionisation energies were on average 0.4 eV off in HSE06 and 0.8 in r²SCAN, and up to 1.1 and 1.7 too low (MgO), and seven faces' affinities 0.3 and 0.4 eV off on average, and up to 0.9 and 1.2; the surface energy is untested."}, "notes": ["The band edges are the crystal's own, and leave out the face's states in the gap.", "The cut breaks 10.2 Cd–P (2.59 to 2.62 Å) bonds per nm², for the two new faces together.", "The slab is bare and stoichiometric. A learned potential (PET-OMat) chose its cut and starting positions, from which r²SCAN relaxed it, with its middle held. A reconstruction may have been missed.", "The remaining notes are on the crystal's structure and ground state.", "The gap in r²SCAN is typically 20 to 30% too narrow, by our tests."], "structure": {"cell": {"a": 9.932, "b": 5.434, "c": 5.202}, "sites": [["Cd", "4a", 0.1521, 0.101, 0], ["P", "4a", 0.0065, 0.7259, 0.1488], ["P", "4a", 0.1201, 0.441, 0.3456]], "relaxed_in": "r²SCAN", "starting_structure": "a measured one from the Crystallography Open Database", "slab": {"atoms": 60, "thickness_A": 23.8, "surface_cell": {"a": 5.2, "b": 11.32, "gamma": 90.0}}}, "values": {"surface_energy_J_per_m2": 0.61, "ionisation_energy_eV": 4.92, "electron_affinity_eV": 3.29, "ionisation_energy_hse06_eV": 5.15, "electron_affinity_hse06_eV": 3.04, "gap_at_face_eV": 1.52, "empty_surface_states_below_conduction_bottom_eV": 0.11, "tensile_surface_stress_averaged_over_directions_N_per_m": 0.1, "outer_atoms_move_out_from_slab_middle_A": {"Cd": -0.92}}, "ground_state": {"method": "r²SCAN", "program": "dft", "energy_above_hull_meV_per_atom": 0, "magnetic_order": "none"}, "run_times": {"this_property": ["The learned potential PET-OMat, screening and relaxations of candidate slabs, 3 runs (at most 128 atoms): from 90 s (1 face) to 3.1 min (12 faces) on 16 vCPUs (AMD EPYC), summing to 6.5 min.", "r²SCAN relaxation in a fixed cell, 9 runs (cell with vacuum): from 49 s (24 atoms, 12 k-points, 3 steps) to 16 min (72 atoms, 9 k-points, 7 steps) on 16 vCPUs, summing to 42 min.", "r²SCAN single point, 7 runs: from 6 s (12 atoms, 48 k-points) to 48 s (36 atoms, 6 k-points, cell with vacuum) on 4 vCPUs (AMD EPYC), summing to 2.4 min.", "r²SCAN single point, 12 runs: from 18 s (36 atoms, 16 k-points, cell with vacuum) to 4.1 min (36 atoms, 66 k-points, cell with vacuum) on 16 vCPUs (AMD EPYC), summing to 17 min.", "r²SCAN single point with band energies, 3 runs (cell with vacuum): from 2.5 min (36 atoms, 16 k-points, bands at 38 k-points) to 15 min (72 atoms, 9 k-points, bands at 14 k-points) on 16 vCPUs, summing to 22 min.", "r²SCAN single point with band energies, 2 runs (12 atoms, bands at 1 k-point): 6 s (32 k-points) and 8 s (54 k-points) on 4 vCPUs (AMD EPYC).", "HSE06 single point with band energies (12 atoms, 54 k-points, bands at 8 k-points): 2.4 min on 16 vCPUs (Intel Xeon).", "HSE06 single point, 4 runs (cell with vacuum): from 2.1 min (24 atoms, 9 k-points) to 19 min (24 atoms, 12 k-points) on 16 vCPUs (AMD EPYC), summing to 42 min.", "Together these used 35 vCPU-hours.", "These runs were for 4 cuts of its faces together."]}}